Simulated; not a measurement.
{"title": "Ligand's removal by adsorbed hydrogen, on bare W(110): first HBr dissociates at a bond to H; and in this step the two parts join again and leave", "sort": "ligand's removal by adsorbed hydrogen", "process": "Steps of this sort occur in the reducing step of a metal's deposition. These molecules and this surface are one of many combinations that were calculated for comparison, and need not be a working process.", "equation": "Br* + H* → HBr", "notation": "A star marks what is bound to the surface.", "surface": "bare W(110), carrying the product of HBr → Br* + H*", "molecules": ["HBr, hydrogen bromide"], "series": [{"series": "on several surfaces: first HBr dissociates at a bond to H; and in this step the two parts join again and leave", "what_changes": "the surface", "here": "bare W(110)"}, {"series": "on bare W(110): first HL dissociates at a bond to H; and in this step the two parts join again and leave", "what_changes": "the ligand L", "here": "Br"}], "method": {"slab": "The slab was cut from the bulk crystal, with 4 atomic layers. The lowest 2 are held at the bulk's places. The cell has r²SCAN+rVV10's own lattice constants. For this record DFT relaxed all but the 32 held atoms of the slab's 66 (W₆₄HBr), in a periodic cell of 10.95 by 10.95 Å at 109° (1.13 nm²) that is 22.5 Å high.", "dft": "Plane-wave PAW DFT in our DFT code, with a cutoff of 510 eV (around which the plane waves fade out), a 3×3 mesh of k-points centred on Γ, Gaussian smearing of 0.2 eV and a dipole correction. Each gas is one molecule in a box, at the same cutoff. Structures were converged on r²SCAN+rVV10's own forces, to 0.03 eV/Å unless a doubt says otherwise, by our optimiser, in which a learned potential only chooses the next point. Each energy is then a single point with a search for lower electronic states, magnetic ones included. The values in rev-vdW-DF2 and RPBE are such single points on r²SCAN+rVV10's structures, and not those methods' own minima or saddles. RPBE has no dispersion term, so can put a state that dispersion binds, as it does a large adsorbed molecule, far too high.", "search": "Paths were searched with the potential PET-MAD (PET-MAD-S 1.6, learned from r²SCAN without spin), with D3(BJ) added. From 1 choice of reacting atoms it relaxed 160 poses with the bonds half made, tried to climb from 1 of them to saddles, and drove the bonds from 20 other starts, and found 20 paths, repeats included. A second learned potential made 65 further searches for saddles. One of the lowest paths was then tried in DFT. A lower path, or another reaction altogether, may exist.", "zero_point_terms": "They are harmonic, from the vibrations of 7 atoms at and around the reacting bonds, with all the others held. Each is for r²SCAN+rVV10's own states, and needn't suit a method whose value is between others.", "warnings": "The optimiser's points go through the program's interface for dynamics, which can warn of a trajectory's energy whenever the search jumps to an unrelated structure. A real change of electronic state at a given structure shows against its single point, and is then listed as a doubt."}, "known_errors": ["Too few measurements were found to check this sort of step. Against the barrier to H₂'s desorption from Cu(111), derived from experiments, r²SCAN+rVV10 was 0.10 eV too high (11% of its size). On the same structures the error was 0.01 eV (1%) in rev-vdW-DF2, 0.01 eV (1%) in RPBE.", "In 97 random steps of this kind, searched with one potential, a second search with twice the tries found a path more than 0.1 eV lower, or one with no barrier, in 16, where barriers averaged 0.9 eV. Three slower ones hadn't ended, and neither search can find a mechanism that wasn't among its routes.", "On our structures, mostly of non-metals, VASP's single points repeated 133 of r²SCAN+rVV10's barriers to 0.008 eV on average (1% of their mean size), and 159 reaction energies to 0.012 eV (1%). A finer k-mesh moved such values by under 0.01 eV on average (under 1%), and by 0.17 eV at most.", "Energies are electronic ones, extrapolated to no smearing, with no zero-point, thermal or entropy terms and no spin–orbit coupling. They hold for this slab and coverage, and the slab's size wasn't varied for this case."], "reacting_bonds": {"site_and_mechanism": "from neighbouring sites", "bonds_to_form": ["H66–Br65"], "bonds_free_to_break_or_stay": ["H66–W49", "H66–W52", "H66–W53", "Br65–W51", "Br65–W52", "Br65–W56"]}, "outcome": "No saddle was found. The atoms were dragged into the product's bonding, and fell out of it when they were let go. So as far as it was followed, the step needs only the rise to the products apart. The rest of the way to the gas wasn't calculated.", "values": [{"quantity": "rise with no saddle", "definition": "The energy of the products apart less that of the surface before the step. r²SCAN+rVV10 found no saddle on the way. The other methods didn't test for one.", "eV": {"r²SCAN+rVV10": 3.29, "rev-vdW-DF2": 2.91, "RPBE": 2.28}, "agreement": "The slab's 2 methods with dispersion span 0.38 eV, or 12% of r²SCAN+rVV10's value.", "zero_point_term_to_add_eV": {"r²SCAN+rVV10": -0.04}}, {"quantity": "reaction energy", "definition": "The energy of the products apart less that of the surface before the step. It's negative where the step releases energy. The surface after was relaxed from this path's end, and may not be in its lowest form.", "eV": {"r²SCAN+rVV10": 3.29, "rev-vdW-DF2": 2.91, "RPBE": 2.28}, "agreement": "The slab's 2 methods with dispersion agree on the sign, and span 0.38 eV, or 12% of r²SCAN+rVV10's value. RPBE, without dispersion, has the same sign as r²SCAN+rVV10.", "zero_point_term_to_add_eV": {"r²SCAN+rVV10": -0.04}}], "notes": ["A separate search over sites and conformers found no product of this equation alone that lies more than 0.05 eV below this path's."], "states": {"about": "All of these are r²SCAN+rVV10's, unless a key names another method. An atom's number is its place in the cell, and a bonded neighbour is any atom within about 1.3 times the sum of the covalent radii, which at a saddle can be a mere contact. Energies count from the surface before the step, with any arriving gas far away. Stiff vibrations are the harmonic ones above 1300 cm⁻¹, of the atoms around the reacting bonds alone. Where a molecule has no bound empty level, its LUMO is a state of its box. A d band's centre is taken from 10 eV below the Fermi level to 5 eV above. The dipole is the whole cell's, and is positive where its positive end is on top.", "in_order": [{"state": "the surface before the step", "is": "a minimum", "energy_eV": 0.0, "lengths_Å": {"H66–Br65": 3.01, "H66–W49": 1.89, "H66–W52": 2.04, "H66–W53": 2.05, "Br65–W51": 2.7, "Br65–W52": 2.65, "Br65–W56": 2.72}, "stiff_vibrations_per_cm": [1372], "bonded_neighbours_Å": {"W49": "H66 1.89, 10 W at 2.69 to 3.17", "W51": "10 W at 2.70 to 3.20, Br65 2.70", "W52": "H66 2.04, Br65 2.65, 10 W at 2.69 to 3.20", "W53": "H66 2.05, 10 W at 2.67 to 3.20", "W56": "10 W at 2.68 to 3.20, Br65 2.72", "Br65": "W52 2.65, W51 2.70, W56 2.72", "H66": "W49 1.89, W52 2.04, W53 2.05"}, "bader_charges_e": {"W49": 0.14, "W51": 0.07, "W52": 0.24, "W53": 0.08, "W56": 0.08, "Br65": -0.53, "H66": -0.49}, "work_function_eV": 4.76, "d_band_centres_from_the_fermi_level_eV": {"W49": -0.38, "W51": -0.34, "W52": -0.49, "W53": -0.36, "W56": -0.34}, "dipole_e_Å": 0.2}, {"state": "the path's start", "is": "a minimum", "energy_eV": 0.0, "lengths_Å": {"H66–Br65": 3.01, "H66–W49": 1.89, "H66–W52": 2.04, "H66–W53": 2.05, "Br65–W51": 2.7, "Br65–W52": 2.65, "Br65–W56": 2.72}}, {"state": "the path's end", "is": "no minimum, but the point to which the atoms were dragged", "energy_eV": 3.06, "lengths_Å": {"H66–Br65": 1.43, "H66–W49": 3.6, "H66–W52": 3.4, "H66–W53": 3.27, "Br65–W51": 5.65, "Br65–W52": 4.56, "Br65–W56": 4.71}}, {"state": "the surface after the step", "is": "a minimum", "bonded_neighbours_Å": {"W49": "10 W at 2.68 to 3.16", "W51": "10 W at 2.68 to 3.16", "W52": "10 W at 2.68 to 3.16", "W53": "10 W at 2.68 to 3.16", "W56": "10 W at 2.68 to 3.16"}, "bader_charges_e": {"W49": -0.06, "W51": -0.06, "W52": -0.06, "W53": -0.06, "W56": -0.06}, "work_function_eV": 4.99, "dipole_e_Å": 0.06}, {"state": "the leaving gas", "is": "a molecule of HBr", "lengths_Å": {"H66–Br65": 1.42}, "stiff_vibrations_per_cm": [2639], "bonded_neighbours_Å": {"Br65": "H66 1.42", "H66": "Br65 1.42"}, "bader_charges_e": {"Br65": -0.13, "H66": 0.13}, "homo_lumo_gap_eV": {"r²SCAN+rVV10": 6.8}}]}, "structures": {"about": "Positions in Å of the reacting groups and the atoms that hold them, with the vacuum along +z. The slab is periodic in its plane, so two bonded atoms may be printed a cell apart. The minima and saddles are r²SCAN+rVV10's.", "the path's start": "W49 3.64 5.17 12.65; W51 5.48 -0.02 12.67; W52 4.52 2.59 12.70; W53 6.41 5.18 12.65; W56 7.36 2.57 12.67; Br65 5.89 1.64 14.75; H66 4.92 4.30 13.74", "the surface after the step": "W49 3.65 5.16 12.64; W51 5.48 0.00 12.64; W52 4.56 2.58 12.64; W53 6.39 5.16 12.64; W56 7.30 2.58 12.64"}, "run_times": ["search for the lowest product with the learned potential PET-MAD and D3(BJ), 2 runs (66 atoms): 73 to 125 s each on 16 vCPUs (AMD EPYC).", "first guesses at the step's saddles with the learned potential PET-MAD and D3(BJ), 2 runs (66 atoms): 80 to 158 s each on 16 vCPUs (AMD EPYC, Intel Xeon).", "relaxations with a learned potential, and not DFT, 2 runs (64 to 66 atoms): 5 to 23 s each on one shared H100.", "checks of the proposed structures with the learned potential PET-MAD and D3(BJ), 2 runs (66 atoms): 16 s each on 8 vCPUs (AMD EPYC).", "r²SCAN+rVV10 relaxation in our DFT code, with the learned potential PET-MAD choosing the steps, 9 runs (64 to 66 atoms): 97 to 224 s each on 16 vCPUs (AMD EPYC, Intel Xeon).", "r²SCAN+rVV10 single point in our DFT code, with a search for lower electronic states, 11 runs (64 to 66 atoms): 439 to 1,652 s each on 16 vCPUs (AMD EPYC, Intel Xeon).", "r²SCAN+rVV10 relaxation of a molecule in our DFT code, with the learned potential PET-MAD choosing the steps, 2 runs (2 atoms): 24 to 121 s each on 8 vCPUs (Intel Xeon).", "r²SCAN+rVV10 single point of a molecule in our DFT code, with a search for lower electronic states, 2 runs (2 atoms): 16 to 39 s each on 8 vCPUs (AMD EPYC, Intel Xeon).", "search for the step's paths with the learned potential PET-MAD and D3(BJ) (66 atoms): 277 s on 16 vCPUs (AMD EPYC).", "searches for saddles and their ends with a learned potential, and not DFT, 2 runs (66 atoms): 2 to 8 s each on one shared H100.", "r²SCAN+rVV10 search for saddles and their ends in our DFT code, with the learned potential PET-MAD choosing the steps (66 atoms): 3,193 s on 16 vCPUs (Intel Xeon).", "rev-vdW-DF2 single point of a molecule in our DFT code, with a search for lower electronic states (2 atoms): 15 s on 8 vCPUs (AMD EPYC 9755).", "RPBE single point of a molecule in our DFT code, with a search for lower electronic states (2 atoms): 141 s on 8 vCPUs (Intel Xeon).", "rev-vdW-DF2 single point in our DFT code, with a search for lower electronic states, 2 runs (64 to 66 atoms): 258 to 983 s each on 16 vCPUs (AMD EPYC, Intel Xeon).", "RPBE single point in our DFT code, with a search for lower electronic states, 2 runs (64 to 66 atoms): 368 to 431 s each on 16 vCPUs (AMD EPYC, Intel Xeon 6975P-C).", "r²SCAN+rVV10 force constants by finite differences in our DFT code, 2 runs (64 to 66 atoms): 1,301 to 2,113 s each on 16 vCPUs (AMD EPYC, Intel Xeon).", "r²SCAN+rVV10 force constants by finite differences in our DFT code (2 atoms): 152 s on 8 vCPUs (Intel Xeon)."]}